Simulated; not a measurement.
{"film": "amorphous In–Ga oxide (In:Ga = 2:1)", "defect": "none", "method": "Plane-wave PAW DFT in VASP 6.6.1, with the potentials In_d, Ga_d_GW, Zn, O and H, at 450 eV, in a periodic amorphous cell of about 72 metal atoms, made self-consistent at the one k-point (¼, ¼, ¼). Each run begins with a rough one in PBEsol, which in a charged cell gives a BRMIX warning, as it starts from neutral atoms. Every run is a single point at a structure that r²SCAN relaxed in our DFT code, in a cell that a learned potential had quenched. r²SCAN and LAK are meta-GGAs, and HSE06 is a screened hybrid. A quadrupole coupling, as NMR sees it, is C_Q = eQV_zz/h, where V_zz is the largest principal value in size of the electric field gradient at the nucleus, with the atoms at rest and no spin. η is that tensor's asymmetry, from 0 to 1, and near 1 the sign of C_Q means little. Q is 2.85783 for ²H, −25.58 for ¹⁷O, 772 for ¹¹⁵In, 107 for ⁷¹Ga and 122 for ⁶⁷Zn, in mb (Pyykkö, Mol. Phys. 116, 1328, 2018), the last good to 8%. The cores are frozen, so their polarisation is left out. Semicore r²SCAN frees the s and p shells under the metals' d shells, with their _sv_GW potentials at 520 eV. In, Ga and Zn count as bonded to O within 2.65, 2.35 and 2.5 Å, and to H within 2.45, 2.2 and 2.25, and H to O within 1.3.", "film's_making": "The film is modelled by 8 cubic, periodic and stoichiometric cells of 180 atoms, with no surface and no hydrogen of their own. A learned potential cooled each from a melt, at 10 K/ps from 1,900 to 700 K, at no pressure. r²SCAN relaxed the cells to zero pressure, though a cube keeps a shear stress of about 1 GPa, and aged them: it put a vacancy (neutral, and +2) or a proton at each O, or a hydride beside each metal atom, relaxed, undid that and relaxed again, and kept any form that was over 0.04 eV lower with no O–O or metal–metal bond. A wider search can still find lower ones. A sputtered or ALD film isn't made so, and its structure may differ.", "known_errors": "Against PySCF's r²SCAN with all electrons in 11 small molecules, the gradients at In, Ga and Zn were on average 10 to 12% too small with the usual potentials, and 2 to 4% with semicore ones, which free the next s and p shells. With either they were about 4% too small at O, and 3% too large at H. In four cells of amorphous InGaZnO₄, semicore potentials raised In's by 10%, Ga's by 9% and Zn's by 4%. No value here is corrected for that. In five defects' cells with the usual potentials, a cutoff of 600 eV or four k-points moved an element's in r²SCAN by under 1% on average. No larger cell was tried, and no second code has repeated a film.", "lab_check": "Against seven measured couplings of Zn, Ga and O in crystalline oxides and hydroxides, r²SCAN's median miss was 20%, which misses our bar of 15%, LAK's 20% and HSE06's 18%. r²SCAN's were 20 to 26% too small at three Ga, 43% at the one Zn, and up to 17% too large at three O. With semicore potentials, which we tried afterwards, its median miss was 18%. We found none at In or H, or in a film.", "series": "Quadrupole couplings: perfect cells of amorphous In–Ga oxide (In:Ga = 2:1)", "cell": {"name": "cell 6", "atoms": "In48 Ga24 O108", "side_Å": 13.28, "film's_density_g/cm³": 6.44}, "¹¹⁵In": {"columns": "the atom (and its neighbours), its shortest and longest bonds in Å, C_Q in MHz in r²SCAN, LAK, HSE06 and semicore r²SCAN, and η in r²SCAN", "rows": ["0 (6 O) 2.09 2.40 124 123 129 132 0.97", "1 (6 O) 2.04 2.47 415 412 434 440 0.68", "2 (6 O) 2.09 2.53 -210 -208 -220 -233 0.32", "3 (6 O) 2.10 2.30 178 175 187 193 0.19", "4 (5 O) 2.06 2.18 -175 -175 -184 -190 0.82", "5 (6 O) 2.13 2.29 -94 -94 -100 -109 0.76", "6 (6 O) 2.09 2.58 249 247 260 256 0.76", "7 (6 O) 2.09 2.25 -208 -207 -218 -222 0.63", "8 (5 O) 2.06 2.17 -267 -265 -282 -287 0.49", "9 (6 O) 2.09 2.28 -95 -95 -99 -100 0.69", "10 (6 O) 2.04 2.53 435 432 453 480 0.13", "11 (5 O) 2.08 2.40 -103 -101 -108 -115 0.73", "12 (6 O) 2.14 2.46 -180 -178 -191 -194 0.50", "13 (6 O) 2.11 2.34 123 122 128 144 0.15", "14 (5 O) 2.07 2.19 -203 -202 -213 -207 0.58", "15 (6 O) 2.07 2.30 -237 -235 -248 -253 0.81", "16 (5 O) 2.04 2.23 208 206 221 222 0.58", "17 (6 O) 2.13 2.48 244 243 255 266 0.19", "18 (4 O) 2.05 2.08 155 153 165 171 0.81", "19 (5 O) 2.12 2.21 372 366 390 418 0.21", "20 (5 O) 2.06 2.22 -179 -175 -190 201 0.93", "21 (5 O) 2.07 2.34 -130 -129 -138 -135 0.74", "22 (6 O) 2.08 2.44 281 278 297 309 0.91", "23 (5 O) 2.04 2.21 236 232 246 262 0.58", "24 (5 O) 2.06 2.25 174 172 185 184 0.84", "25 (5 O) 2.07 2.25 -175 -174 -184 -185 0.93", "26 (6 O) 2.10 2.33 143 141 151 157 0.81", "27 (5 O) 2.02 2.28 -108 -106 -113 -107 0.65", "28 (6 O) 2.01 2.32 -368 -368 -388 -387 0.45", "29 (6 O) 2.02 2.27 -210 -208 -220 -219 0.76", "30 (6 O) 2.05 2.32 287 283 301 302 0.95", "31 (6 O) 2.11 2.25 42 41 46 44 0.53", "32 (5 O) 2.03 2.31 -310 -309 -324 -326 0.63", "33 (5 O) 2.04 2.19 -228 -228 -242 -245 0.71", "34 (4 O) 1.98 2.05 204 202 214 227 0.96", "35 (6 O) 2.10 2.34 105 104 109 125 0.68", "36 (6 O) 2.15 2.20 -65 -64 -69 -74 0.90", "37 (6 O) 2.13 2.32 -169 -167 -176 -180 0.53", "38 (6 O) 2.08 2.44 243 242 254 264 0.69", "39 (5 O) 2.07 2.20 231 227 241 251 0.57", "40 (6 O) 2.10 2.46 245 243 256 276 0.74", "41 (5 O) 2.05 2.49 173 171 182 183 0.51", "42 (5 O) 2.05 2.23 265 -262 278 295 0.99", "43 (6 O) 2.11 2.52 201 200 210 211 0.49", "44 (5 O) 2.04 2.45 209 208 219 220 0.51", "45 (6 O) 2.11 2.29 -205 -203 -217 -224 0.50", "46 (5 O) 2.08 2.26 -177 -175 -187 203 0.99", "47 (5 O) 2.03 2.22 -205 -205 -215 -220 0.81"], "mean_size_of_C_Q_MHz": {"all": {"r²SCAN": 205, "LAK": 203, "HSE06": 215, "semicore r²SCAN": 222}, "the 20 with 5 O": {"r²SCAN": 206, "LAK": 204, "HSE06": 217, "semicore r²SCAN": 223}, "the 26 with 6 O": {"r²SCAN": 206, "LAK": 204, "HSE06": 216, "semicore r²SCAN": 223}}}, "⁷¹Ga": {"columns": "the atom (and its neighbours), its shortest and longest bonds in Å, C_Q in MHz in r²SCAN, LAK, HSE06 and semicore r²SCAN, and η in r²SCAN", "rows": ["48 (4 O) 1.83 1.93 27.4 27.5 28.3 29.9 0.32", "49 (4 O) 1.84 1.90 22.0 22.1 22.6 24.0 0.16", "50 (4 O) 1.83 1.90 10.0 9.9 10.3 10.8 0.66", "51 (4 O) 1.80 1.89 21.4 21.4 22.1 23.3 0.28", "52 (5 O) 1.85 2.03 9.8 10.1 10.3 10.2 0.07", "53 (4 O) 1.82 2.00 -31.9 -32.1 -33.3 -35.0 0.87", "54 (5 O) 1.88 2.02 8.4 8.4 8.7 9.0 0.72", "55 (4 O) 1.82 1.86 4.5 -4.5 -4.6 -5.0 0.98", "56 (5 O) 1.87 2.12 25.0 25.1 25.7 27.3 0.79", "57 (5 O) 1.84 2.08 10.2 10.4 10.6 10.7 0.77", "58 (5 O) 1.86 2.09 -10.5 -10.5 -10.8 -11.9 0.92", "59 (5 O) 1.84 2.22 -25.3 -25.5 -26.4 -26.6 0.36", "60 (4 O) 1.81 1.90 19.4 19.6 20.1 21.1 0.87", "61 (4 O) 1.81 1.87 15.2 15.1 15.6 16.8 0.48", "62 (4 O) 1.81 1.85 12.1 12.1 12.6 13.1 0.94", "63 (5 O) 1.84 2.06 13.5 13.8 14.1 14.4 0.42", "64 (6 O) 1.90 2.21 16.5 16.7 16.9 17.2 0.31", "65 (5 O) 1.87 2.04 9.3 9.3 9.7 10.0 0.85", "66 (4 O) 1.80 1.89 16.8 16.7 17.2 18.1 0.60", "67 (5 O) 1.83 2.06 -15.8 -16.0 -16.4 -17.2 0.62", "68 (4 O) 1.84 1.91 22.6 22.5 23.2 25.0 0.33", "69 (5 O) 1.88 2.11 -19.3 -19.5 -20.1 -20.7 0.44", "70 (5 O) 1.84 2.16 17.2 17.5 17.7 18.1 0.11", "71 (5 O) 1.87 2.13 -18.3 -18.4 -18.9 -19.6 0.91"], "mean_size_of_C_Q_MHz": {"all": {"r²SCAN": 16.8, "LAK": 16.9, "HSE06": 17.3, "semicore r²SCAN": 18.1}, "the 11 with 4 O": {"r²SCAN": 18.5, "LAK": 18.5, "HSE06": 19.1, "semicore r²SCAN": 20.2}, "the 12 with 5 O": {"r²SCAN": 15.2, "LAK": 15.4, "HSE06": 15.8, "semicore r²SCAN": 16.3}}}, "¹⁷O": {"columns": "the atom (and its neighbours), its shortest and longest bonds in Å, C_Q in MHz in r²SCAN, LAK, HSE06 and semicore r²SCAN, and η in r²SCAN", "rows": ["72 (In4) 2.11 2.28 1.98 1.89 -2.08 1.98 0.96", "73 (In3Ga) 1.89 2.48 -3.35 -3.20 -3.45 -3.35 0.53", "74 (In2Ga) 1.89 2.04 5.68 5.31 5.89 5.66 0.29", "75 (In3Ga) 1.94 2.32 -2.67 -2.54 -2.74 -2.67 0.83", "76 (InGa2) 1.89 2.13 4.70 4.52 4.84 4.70 0.34", "77 (In2Ga) 1.85 2.16 4.70 4.31 4.96 4.70 0.47", "78 (In4) 2.16 2.30 4.32 4.00 4.59 4.33 0.20", "79 (In2Ga) 1.81 2.25 -5.72 -5.35 -5.93 -5.72 0.82", "80 (In2Ga) 1.87 2.11 4.55 4.24 4.78 4.54 0.68", "81 (In2Ga2) 1.98 2.27 1.96 1.74 2.11 1.95 0.33", "82 (In2Ga2) 1.89 2.49 3.41 3.23 3.51 3.42 0.56", "83 (In2Ga) 1.90 2.11 3.89 3.54 4.18 3.90 0.46", "84 (In3) 2.07 2.07 5.84 5.40 6.11 5.83 0.34", "85 (In2Ga2) 1.93 2.46 -4.42 -4.27 -4.50 -4.42 0.58", "86 (In3Ga) 1.85 2.33 -3.23 -3.14 -3.29 -3.22 0.94", "87 (In3Ga) 2.08 2.27 2.20 2.13 2.21 2.19 0.78", "88 (In3) 2.02 2.14 5.82 5.36 6.10 5.82 0.39", "89 (In3Ga) 1.89 2.44 -2.75 -2.64 -2.84 -2.74 0.88", "90 (In3) 2.06 2.15 3.73 3.50 3.84 3.73 0.39", "91 (In4) 2.15 2.58 3.64 3.41 3.82 3.63 0.43", "92 (In2Ga) 1.87 2.13 4.90 4.51 5.17 4.90 0.26", "93 (Ga3) 1.83 2.22 5.20 4.87 5.41 5.22 0.31", "94 (InGa2) 1.87 2.16 4.36 4.14 4.54 4.37 0.17", "95 (In2Ga2) 1.92 2.52 2.99 2.86 3.09 3.00 0.85", "96 (In3Ga) 2.05 2.53 4.17 3.96 4.28 4.16 0.47", "97 (InGa2) 1.87 2.18 5.91 5.51 6.15 5.92 0.52", "98 (In4) 2.14 2.25 1.87 -1.68 2.05 1.87 0.95", "99 (InGa2) 1.86 2.01 4.51 4.18 4.73 4.52 0.02", "100 (In3Ga) 1.90 2.26 1.96 1.84 2.01 1.96 0.67", "101 (In4) 2.14 2.29 -3.12 -2.99 -3.26 -3.09 0.48", "102 (In3Ga) 1.84 2.34 -2.90 -2.80 -2.99 -2.92 0.77", "103 (In3Ga) 2.00 2.20 -1.76 -1.64 -1.86 -1.75 0.82", "104 (InGa2) 1.89 2.12 4.72 4.46 4.90 4.73 0.22", "105 (In3Ga) 1.92 2.40 2.12 2.00 2.23 2.12 0.69", "106 (In2Ga) 1.81 2.17 5.98 5.58 6.22 5.99 0.05", "107 (In3Ga) 1.91 2.30 -2.25 -2.16 -2.32 -2.25 0.81", "108 (In3Ga) 1.91 2.47 2.06 1.94 2.14 2.07 0.88", "109 (In3Ga) 2.04 2.32 -2.36 -2.21 -2.52 -2.37 0.48", "110 (InGa2) 1.88 2.11 5.29 4.91 5.53 5.30 0.68", "111 (In2Ga2) 1.82 2.53 -3.09 -2.98 -3.16 -3.10 0.40", "112 (In4) 2.11 2.26 1.47 1.37 1.57 1.45 0.77", "113 (InGa2) 1.84 2.20 5.54 5.25 5.74 5.56 0.12", "114 (In3) 2.04 2.14 5.94 5.49 6.22 5.93 0.55", "115 (In3) 2.07 2.11 2.81 2.55 2.95 2.82 0.49", "116 (In2Ga2) 1.85 2.34 3.50 3.30 3.64 3.50 0.46", "117 (In2Ga) 1.87 2.10 4.51 4.22 4.72 4.51 0.81", "118 (In3) 2.06 2.10 5.08 4.67 5.34 5.06 0.19", "119 (In3Ga) 1.93 2.44 2.16 2.12 2.21 2.16 0.64", "120 (In2Ga) 1.88 2.15 3.26 2.95 3.47 3.26 0.28", "121 (InGa2) 1.80 2.13 5.97 5.60 6.19 5.98 0.31", "122 (In3Ga) 1.88 2.42 2.36 2.23 2.44 2.36 0.31", "123 (In4) 2.05 2.32 1.96 1.75 2.11 1.95 0.29", "124 (In4) 2.08 2.22 -1.80 -1.67 -1.89 -1.80 0.96", "125 (In2Ga2) 1.94 2.38 3.42 3.32 3.46 3.40 0.71", "126 (In4) 2.07 2.44 3.31 3.13 3.44 3.28 0.70", "127 (In4) 2.10 2.25 1.89 1.88 1.93 1.89 0.56", "128 (In2Ga) 1.80 2.11 5.67 5.15 5.95 5.67 0.38", "129 (In4) 2.09 2.46 -2.81 -2.56 -2.99 -2.80 0.81", "130 (In3) 2.07 2.09 4.46 4.08 4.70 4.46 0.52", "131 (In2Ga) 1.84 2.08 5.19 4.75 5.45 5.19 0.64", "132 (In2Ga) 1.84 2.18 -3.92 -3.68 -4.06 -3.92 0.98", "133 (In2Ga) 1.82 2.25 5.31 5.03 5.50 5.33 0.85", "134 (In3Ga) 2.08 2.17 0.66 0.53 0.82 0.66 0.74", "135 (InGa2) 1.85 2.17 5.83 5.40 6.11 5.85 0.52", "136 (In3) 2.08 2.20 4.30 3.90 4.58 4.29 0.41", "137 (In2Ga) 1.84 2.20 3.58 3.29 3.76 3.58 0.86", "138 (In2Ga) 1.87 2.10 4.63 4.22 4.92 4.63 0.58", "139 (In3Ga) 2.00 2.29 0.97 0.86 1.07 0.96 0.44", "140 (In2Ga) 1.88 2.24 4.42 4.14 4.62 4.42 0.81", "141 (In3) 2.05 2.10 4.31 3.86 4.63 4.30 0.64", "142 (In2Ga) 1.86 2.23 5.53 5.08 5.85 5.54 0.20", "143 (In4) 2.20 2.23 3.30 -3.13 3.43 3.30 0.97", "144 (In2Ga) 1.83 2.13 4.83 4.43 5.12 4.83 0.14", "145 (In2Ga) 1.95 2.13 5.90 5.42 6.20 5.89 0.20", "146 (InGa2) 1.84 2.04 5.40 5.06 5.62 5.42 0.16", "147 (Ga3) 1.92 2.00 -2.11 -2.00 -2.21 -2.12 0.94", "148 (In2Ga2) 1.89 2.31 2.42 2.31 2.49 2.44 0.13", "149 (In2Ga) 1.86 2.17 4.58 4.33 4.79 4.58 0.53", "150 (InGa2) 1.82 2.06 4.95 4.51 5.20 4.95 0.40", "151 (Ga3) 1.81 2.00 5.32 4.88 5.53 5.34 0.64", "152 (In3) 2.05 2.18 5.24 4.85 5.54 5.25 0.63", "153 (In3) 2.09 2.15 4.43 4.17 4.66 4.41 0.54", "154 (In4) 2.09 2.30 3.04 2.84 3.20 3.03 0.30", "155 (InGa2) 1.84 2.13 5.86 5.44 6.11 5.87 0.13", "156 (In3Ga) 1.85 2.40 2.21 2.09 2.34 2.20 0.33", "157 (In3) 2.01 2.03 5.33 4.84 5.64 5.31 0.36", "158 (InGa2) 1.84 2.07 4.01 3.64 4.23 4.00 0.50", "159 (In3) 2.05 2.17 3.68 3.30 3.97 3.68 0.22", "160 (In2Ga) 1.83 2.16 5.73 5.32 5.98 5.74 0.42", "161 (In2Ga2) 1.90 2.45 -2.44 -2.32 2.58 -2.45 0.98", "162 (In3) 2.05 2.15 4.71 4.28 5.01 4.70 0.78", "163 (In2Ga) 1.83 2.18 5.29 4.82 5.56 5.28 0.36", "164 (In2Ga2) 2.04 2.19 1.54 1.37 1.67 1.53 0.67", "165 (In3Ga) 2.13 2.28 1.65 1.57 1.74 1.64 0.58", "166 (In3Ga) 2.08 2.22 1.23 1.06 1.39 1.23 0.58", "167 (In2Ga) 1.85 2.11 5.33 4.87 5.63 5.33 0.32", "168 (In2Ga) 1.86 2.11 4.69 4.32 4.90 4.69 0.57", "169 (In4) 2.07 2.28 -3.18 -2.98 -3.31 -3.16 0.70", "170 (In3Ga) 2.03 2.18 3.17 2.97 3.32 3.14 0.36", "171 (In3Ga) 1.85 2.28 -3.15 -3.00 -3.24 -3.16 0.69", "172 (In2Ga) 1.84 2.15 5.09 4.67 5.36 5.10 0.37", "173 (In3Ga) 1.87 2.26 1.63 1.50 1.77 1.63 0.62", "174 (In3Ga) 2.03 2.31 2.19 2.07 2.26 2.17 0.55", "175 (In3Ga) 1.94 2.34 -2.62 -2.52 -2.70 -2.59 0.75", "176 (In2Ga2) 2.11 2.21 -2.77 -2.55 -2.95 -2.76 0.83", "177 (In2Ga) 1.88 2.13 3.78 3.45 3.99 3.77 0.65", "178 (In2Ga) 1.84 2.06 4.91 4.55 5.18 4.93 0.35", "179 (In2Ga) 1.83 2.12 5.29 4.90 5.57 5.30 0.29"], "mean_size_of_C_Q_MHz": {"all": {"r²SCAN": 3.79, "LAK": 3.53, "HSE06": 3.97, "semicore r²SCAN": 3.79}, "the 58 with 3 metals": {"r²SCAN": 4.87, "LAK": 4.5, "HSE06": 5.1, "semicore r²SCAN": 4.87}, "the 50 with 4 metals": {"r²SCAN": 2.55, "LAK": 2.41, "HSE06": 2.66, "semicore r²SCAN": 2.54}}}, "run_times": ["r²SCAN ground state, with core levels and field gradients, in VASP (180 atoms): 545 s on 16 vCPUs (Intel Xeon).", "LAK ground state, with core levels and field gradients, in VASP (180 atoms): 870 s on 16 vCPUs (AMD EPYC).", "HSE06 ground state, with core levels and field gradients, in VASP (180 atoms): 2,850 s on 16 vCPUs (AMD EPYC).", "semicore r²SCAN ground state, with core levels and field gradients, in VASP (180 atoms): 3,561 s on 16 vCPUs (Intel Xeon)."]}